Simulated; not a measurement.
{"formula": "CsMo3Br3Cl4", "space_group": "P-31c", "property": "band gap", "method": {"name": "HSE06, without phonons or spin–orbit coupling, but for the values that name the coupling", "program": "dft", "known_error": "We have no test on such crystals, and in our tests on other compounds of early transition metals HSE06 was usually wider than the measured gap, mostly an edge of absorption, by 0.4 to 1.0 eV."}, "notes": ["HSE06's band edges were sought on its k-mesh, at points where the ground state's bands lie at or near their edges, and where its own levels pointed to a narrower gap. So a place that symmetry doesn't fix is usually taken from those bands, and is only rough.", "Coordinates of k are in the reciprocal axes of the conventional cell.", "The remaining notes are on the crystal's structure and ground state.", "A U works against bonds between atoms of Mo or W, and favours moments in their place: in our tests with r²SCAN, it removed the pairs of MoO₂'s measured structure, and took the real La₂Mo₂O₇ from 9 to 67 meV per atom above the hull. This crystal has such bonds, so its energy above the hull is probably too high."], "caution": "The crystal's structure or ground state is in some doubt; see the notes after the results.", "values": {"band_gap_eV": 3.86, "gap_type": "direct", "valence_top_at": "near k = (0.61, −0.31, 0.4)", "conduction_bottom_at": "near k = (0.61, −0.31, 0.4)", "least_direct_gap_eV": 3.86, "band_gap_with_spin_orbit_eV": 3.84}, "structure": {"cell": {"a": 10.009, "c": 14.716}, "sites": [["Cs", "2b", 0, 0, 0], ["Cs", "2c", "1/3", "2/3", 0.25], ["Mo", "12i", 0.1825, 0.5172, 0.678], ["Br", "12i", 0.043, 0.3525, 0.0838], ["Cl", "4f", "1/3", "2/3", 0.5438], ["Cl", "12i", 0.0472, 0.3759, 0.8205]], "relaxed_in": "r²SCAN+U+rVV10 (U = 2.7 eV on Mo)", "starting_structure": "a calculated one from the Materials Project"}, "ground_state": {"method": "r²SCAN+U+rVV10", "program": "dft", "energy_above_hull_meV_per_atom": 269, "band_gap_eV": 2.99, "magnetic_order": "none"}, "notes_on_the_results": {"notes": ["The conduction bands are as low at Γ, to within 0.01 eV.", "The gap with spin–orbit coupling is HSE06's, less the 0.02 eV that the coupling takes from the gap in r²SCAN on this structure.", "The remaining notes are on the crystal's structure and ground state.", "The crystal's relaxation began in space group P31c with 44 atoms in the primitive cell, and ended within 0.03 Å of the higher symmetry of space group P-31c.", "The lowest calculated mixture of competing phases rests on the fitted energy of Mo, with which that metal's compounds are usually off by 0.1 eV for each of its atoms, and seldom by over 0.3. Alloys and other metal-rich compounds of Mo are left out in r²SCAN+U+rVV10, and one of them might lower the mixture."]}, "run_times": {"this_property": ["HSE06 single point with band energies (44 atoms, 3 k-points, bands at 1 k-point): 3.3 min on 32 vCPUs (AMD EPYC).", "r²SCAN single point (44 atoms, 12 k-points): 56 s on 4 vCPUs (AMD EPYC).", "r²SCAN single point (44 atoms, 48 k-points): 49 s on 16 vCPUs (AMD EPYC).", "r²SCAN single point with band energies, 3 runs (44 atoms, 12 k-points): from 81 s (bands at 12 k-points) to 2.3 min (bands at 20 k-points) on 16 vCPUs (AMD EPYC), summing to 6.0 min.", "r²SCAN+SOC single point with band energies (44 atoms, 12 k-points, with a search for the band edges): 2.0 h on 16 vCPUs (AMD EPYC).", "Together these used 36 vCPU-hours.", "Of these, the runs added for a hybrid functional used 1.8 vCPU-hours.", "Of these, the runs added for a study of the band edges with spin–orbit coupling used 34 vCPU-hours."]}}